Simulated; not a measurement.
{"formula": "Li2CaNpF8", "space_group": "C2", "property": "relaxed structure and formation energy", "method": {"name": "r²SCAN", "program": "dft", "known_error": "On compounds of Pa to Cm in our tests, with or without rVV10, it missed over 50 measured formation enthalpies by 0.07 to 0.08 eV per atom and 147 volumes by 2.2% on average."}, "notes": ["A learned potential took the relaxation's first steps, and DFT finished it. No distortion of lower symmetry was looked for, except any that an order of spins or orbitals brings, so the crystal may be unstable against one.", "The values with spin–orbit coupling rest on a further run, with no atom moved and the spins started along c. All the others leave it out. With Pa to Cm we haven't tested the coupling's effect on the formation energy against measurement, and it can differ much between functionals and between programs.", "The hull is built from a list of measured and predicted phases of these elements, in the same method. Most of those were relaxed by a learned potential and then loosely by DFT, which in a few left the potential's cell as it was.", "In our tests the cohesive energies of Th to Cm missed by up to 1 eV per atom.", "A label such as Li1 counts that element's sites, in the structure's order.", "The formation energy is relative to bcc Li, fcc Ca, α-Np and F₂ molecules.", "Our list of phases has no other structure of this formula, so none was compared.", "A partly filled 5f shell has several states in r²SCAN, and a calculation can end in one that is up to 0.1 eV per atom above the lowest, with another gap and another ranking of the magnetic orders.", "The moments on neptunium are the spins alone, without the orbital moment, which opposes the spin and is usually as large or larger. The real moments on neptunium, and their order, may be quite different, or they may vanish.", "Neptunium has no stable isotope, so this crystal is radioactive.", "Its gap is called direct or indirect in the zone of the magnetic cell, which is twice as large as the crystal's primitive cell and folds its bands. r²SCAN puts the filled 5f levels of neptunium too high and the empty ones too low, so the real gap may be much wider than r²SCAN's, as it was by 1.5 to 2 eV in our tests of three dioxides.", "With spin–orbit coupling a gap in r²SCAN is usually too narrow, so it needn't be nearer the real one than the gap without.", "r²SCAN can choose the wrong magnetic order, or give one to a crystal that really has none."], "structure": {"cell": {"a": 7.289, "b": 10.95, "c": 5.158, "beta": 134.11}, "sites": [["Li", "2a", 0, 0, 0], ["Li", "2b", 0, 0.2337, 0.5], ["Ca", "2a", 0, 0.4923, 0], ["Np", "2b", 0, 0.7459, 0.5], ["F", "4c", 0.1532, 0.9065, 0.8796], ["F", "4c", 0.1621, 0.3188, 0.3852], ["F", "4c", 0.2235, 0.5783, 0.5612], ["F", "4c", 0.2243, 0.6606, 0.0513]], "relaxed_in": "r²SCAN", "before_relaxation": {"source": "a calculated one from the Alexandria database", "space_group": "C2", "cell": {"a": 7.42, "b": 11.055, "c": 5.249, "beta": 134.24}, "sites": [["Li", "2a", 0, 0, 0], ["Li", "2b", 0, 0.2346, 0.5], ["Ca", "2a", 0, 0.4932, 0], ["Np", "2b", 0, 0.7463, 0.5], ["F", "4c", 0.1547, 0.9059, 0.8783], ["F", "4c", 0.1676, 0.3191, 0.3895], ["F", "4c", 0.2211, 0.5796, 0.5575], ["F", "4c", 0.2234, 0.6608, 0.0456]]}}, "values": {"formation_energy_eV_per_atom": -3.809, "energy_above_hull_meV_per_atom": 0, "cohesive_energy_eV_per_atom": 5.2, "band_gap_eV": 1.73, "gap_is_direct": true, "least_direct_gap_eV": 1.73, "density_g_per_cm3": 4.98, "volume_Å3_per_atom": 12.32, "magnetic_order": "antiferromagnetic", "kind_of_order_is_decided_in_this_method": true, "net_moment_μB_per_formula_unit": 0.0, "formation_energy_with_spin_orbit_eV_per_atom": -3.809, "band_gap_with_spin_orbit_eV": 1.57, "dimensions_of_bonding": 3, "is_polar": true, "nearest_neighbours_Å": {"Li–F": 1.89, "Np–F": 2.24, "Ca–F": 2.31}, "neighbours": {"Li1 and Li2": "4 F at 1.89 to 1.91 Å [LiF₄ tetrahedron, angles 101 to 130°]", "Ca": "8 F at 2.31 to 2.39 Å [CaF₈ triangular dodecahedron]", "Np": "8 F (2 at 2.24, 4 at 2.27 and 2 at 2.32 Å) [NpF₈ triangular dodecahedron]", "F1, F2, F3 and F4": "1 Li at 1.89 to 1.91 Å, 1 Np at 2.24 to 2.32 Å and 1 Ca at 2.31 to 2.39 Å"}, "shortest_distances_of_other_pairs_Å": {"Li–Li": 3.63, "Li–Ca": 3.65, "Li–Np": 3.65, "Ca–Np": 3.76}, "lowest_mixture_of_other_formulas": [{"formula": "CaNpF6", "space_group": "Pmn2_1", "share_of_atoms": 0.667, "formation_energy_eV_per_atom": -4.121, "structure_is_from": "our own calculations"}, {"formula": "LiF", "space_group": "Fm-3m", "share_of_atoms": 0.333, "formation_energy_eV_per_atom": -3.171, "structure_is_from": "the Materials Project"}], "energy_above_that_mixture_meV_per_atom": -5}, "notes_on_the_results": {"notes": ["Through its 4 F, each Li shares corners with 4 Ca and 4 Np. Through its 8 F, Ca shares edges with 4 Np, and corners with 8 Li. Through its 8 F, Np shares edges with 4 Ca, and corners with 8 Li.", "The relaxed crystal is itself among the listed phases, one from Alexandria.", "Against the structure on which the magnetic orders were first compared, the lowest one's relaxation shifts atoms by up to 0.06 Å."]}, "run_times": {"relaxation_and_ground_state": ["The learned potential PET-OMat, first guess at the structure, which DFT may not use (12 atoms): 11 s on 4 vCPUs (AMD EPYC).", "r²SCAN single point, 9 runs: from 16 s (12 atoms, 75 k-points, light settings) to 3.1 min (12 atoms, 75 k-points, spin-polarised) on 4 vCPUs, summing to 12 min.", "r²SCAN single point, 5 runs (24 atoms, spin-polarised): from 20 s (45 k-points, light settings) to 12 min (128 k-points) on 16 vCPUs, summing to 14 min.", "r²SCAN relaxation, 4 runs (spin-polarised): from 2.3 min (12 atoms, 256 k-points, 2 steps) to 3.4 min (12 atoms, 75 k-points, 16 steps) on 16 vCPUs, summing to 11 min.", "r²SCAN relaxation, with its SCF unconverged (24 atoms, 40 k-points, spin-polarised): 3.0 min on 16 vCPUs (Intel Xeon).", "r²SCAN single point with band energies, 3 runs (24 atoms, spin-polarised): from 2.8 min (24 k-points, bands at 15 k-points) to 15 min (128 k-points, bands at 62 k-points) on 16 vCPUs, summing to 23 min.", "r²SCAN+SOC single point with band energies, 2 runs (24 atoms, 24 k-points): 29 min (bands at 15 k-points) and 34 min (with a search for the band edges over many further k-points) on 16 vCPUs (AMD EPYC).", "Together these used 31 vCPU-hours."]}}